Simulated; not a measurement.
{"formula": "Nd2BC", "space_group": "C2/m", "property": "vacancy", "of": {"defect": "C vacancy", "charge": 0}, "method": {"name": "r²SCAN+rVV10 supercell, relaxed in a fixed cell", "program": "our DFT code", "known_error": "In 25 pure metals the vacancy's energy was 0.3 eV from the measured one on average and up to 1.1 eV off; no alloy or metallic compound was checked, and of magnetic compounds only two oxides, whose O vacancies were 0.3 and 0.9 eV too high."}, "notes": ["It is in a supercell of 48 atoms that repeats every 9.5 Å.", "Its cell was run without spin, so no moment was looked for.", "The 4f electrons of Nd are held in the core, so their moments are left out, and their number can't change beside a vacancy.", "In the compound the chemical potential of C is at most its element's, and wherever it is lower, the vacancy costs less by as much.", "The remaining notes are on the crystal's structure and ground state.", "Nd is calculated as trivalent, with its 4f electrons held in the core, so their moment and levels are left out. Its PAW file is pslibrary's, regenerated with an added f projector that was set by agreement with VASP."], "values": {"formation_energy_with_its_atom_put_in_its_element_eV": 1.59, "the_same_with_no_atom_moved_eV": 1.77, "element_as": "graphite (space group P6_3/mmc)", "change_of_net_moment_without_4f_moments_muB": null}, "structure": {"cell": {"a": 13.218, "b": 3.661, "c": 9.526, "beta": 131.16}, "sites": [["Nd", "4i", 0.0598, 0, 0.3595], ["Nd", "4i", 0.2931, 0, 0.8809], ["B", "4i", 0.4249, 0, 0.3922], ["C", "4i", 0.3735, 0, 0.1978]], "relaxed_in": "r²SCAN+rVV10", "starting_structure": "a calculated one from the Materials Project"}, "ground_state": {"method": "r²SCAN+rVV10", "program": "our DFT code", "energy_above_hull_meV_per_atom": 0, "magnetic_order_without_4f_moments": "none"}, "notes_on_the_results": {"notes": ["Relaxing moves the nearest atom, B, by 0.08 Å inwards.", "A learned potential (PET-OMat) gave DFT its first guess, and found no other low minimum by pushing the atoms around this vacancy."]}, "run_times": {"this_property": ["The learned potential PET-OMat, relaxations of a supercell with a vacancy (47 atoms, 1 defect position): 46 s on 16 vCPUs (AMD EPYC).", "Our DFT code, r²SCAN+rVV10 relaxation in a fixed cell, 2 runs (16 k-points): 28 s (48 atoms, 5 steps) and 36 s (47 atoms, 6 steps) on 16 vCPUs (AMD EPYC).", "Our DFT code, r²SCAN+rVV10 single point, 3 runs: from 19 s (47 atoms, 16 k-points) to 2.4 min (47 atoms, 144 k-points) on 16 vCPUs (AMD EPYC), summing to 3.2 min.", "Our DFT code, r²SCAN+rVV10 single point (8 atoms, 96 k-points): 21 s on 4 vCPUs (AMD EPYC).", "Together these used 82 vCPU-minutes.", "Its runs, timed or not, include those on the perfect crystal, but not any shared ones behind its element's energy."]}}